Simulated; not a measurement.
{"formula": "HfRh4Zn2Al", "space_group": "P4/mmm", "property": "optical response and colour of a metal", "method": {"name": "r²SCAN", "program": "dft", "known_error": "In our tests on 21 metals, its reflectance near 633 nm missed the measured one by 4 percentage points in the median, but by 19 to 28 in copper, TiN and AuAl₂, and in an earlier test by 38 in VN."}, "notes": ["The spectrum is that of independent particles, without local fields or spin–orbit coupling. The free electrons' damping isn't calculated, but taken as 0.1 eV. The transitions between bands are smeared by 0.1 eV, and their lifetimes, which would smooth peaks and dips, are left out.", "A reflectance is a flat surface's at normal incidence, and the colour is that of its mirror reflection in daylight. They and ε are means over polarisations. The film is free-standing and has that mean ε, and the sunlight is AM1.5G. The sphere is far smaller than the wavelength, and a value for a range is a mean over photon energy.", "The lowest plasmon is taken as the first energy at which ε₁ rises through zero with an ε₂ under 2, or under 5 if that zero is sharp. The strongest peak of energy loss can lie far higher. Over 8 eV ε₁ often grazes zero, so the plasmon can be many eV wide, and another zero could have counted. Its energy hasn't been tested against measurement."], "structure": {"cell": {"a": 4.291, "c": 6.147}, "sites": [["Hf", "1a", 0, 0, 0], ["Rh", "4i", 0, 0.5, 0.2623], ["Zn", "1b", 0, 0, 0.5], ["Zn", "1c", 0.5, 0.5, 0], ["Al", "1d", 0.5, 0.5, 0.5]], "relaxed_in": "r²SCAN", "starting_structure": "a calculated one from the Open Quantum Materials Database"}, "values": {"unscreened_plasma_energy_of_free_electrons_eV": 4.05, "least_unscreened_plasma_energy_over_polarisations_eV": 3.98, "polarisation_of_plasmon_and_onset": "none, as they are those of the mean ε", "lowest_plasmon_eV": 17.54, "interband_onset_eV": null, "reflectance_percent": {"450 nm": 48, "550 nm": 51, "633 nm": 48, "650 nm": 48}, "permittivity_at_633_nm": {"ε1": 6.2, "ε2": 18}, "interband_ε2": {"0.5 eV": 28, "0.75 eV": 26, "1 eV": 25, "1.25 eV": 23, "1.5 eV": 24, "2 eV": 18, "3 eV": 15, "5 eV": 8.2}, "colour_CIELAB": {"L*": 76, "a*": -3, "b*": 2, "C*": 4}, "sunlight_absorbed_by_an_opaque_piece_percent": 47, "daylight_through_a_10_nm_film_percent": 23, "width_of_hyperbolic_range_eV": 0.0, "absorption_of_a_small_sphere_in_water_um2_per_um3": {"400 to 700 nm": 13, "700 to 1350 nm": 5.4}, "mean_interband_ε2_from_800_to_2500_nm": 25}, "ground_state": {"method": "r²SCAN", "program": "dft", "energy_above_hull_meV_per_atom": 0, "magnetic_order": "none"}, "notes_on_the_results": {"notes": ["The free electrons' plasma energy is 4.05 eV (4.0 across c and 4.2 along c). The mean ε₁ first rises through zero at 0.84 eV, but with an ε₂ of 29 that is too damped to count as a plasmon. The lowest zero that is sharp, or has little loss, is the plasmon at 17.54 eV.", "The mean ε₂ of the transitions between bands is already over 1 at 0.3 eV, the lowest energy that is looked at, so no onset is given. A clear window, in which it stays under 1 just above the plasmon, is looked for only where the plasmon lies under 5 eV.", "At 633 nm, depending on the polarisation, it reflects 50% across c and 42% along c, a contrast of 8 points.", "The absorption of a small sphere of it in water has no strong, clear peak between 0.5 and 5 eV, but rises to 47 μm² per μm³ by 5 eV. The sphere's plasmon needs ε₁ near −3.5 and a small ε₂.", "From 3.45 eV to 4.21 eV, ε₁ is negative for one polarisation and positive for another, and that is the widest of several such stretches. But to count as hyperbolic it has to be larger in size than ε₂ in both, and no such range is 0.05 eV wide. Within that stretch it comes nearest at 3.74 eV, where ε is 1.2 + 12i across c and −1.3 + 13i along c."]}, "run_times": {"this_property": ["r²SCAN single point with independent-particle optics (8 atoms, 490 k-points, 245-point k-mesh for the optics, 123 bands, k·p interpolation between the k-points): 55 s on 4 vCPUs (AMD EPYC)."]}}